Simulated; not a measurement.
{"formula": "SiSe2", "space_group": "I4/mcm", "property": "band gap", "method": {"name": "HSE06, without phonons or spin–orbit coupling, but for the values that name the coupling", "program": "dft", "known_error": "In our tests on 150 semiconductors to which it gave 1 to 4 eV, HSE06 missed the measured gap by 0.3 eV on average, and was up to about 1 eV too narrow in ionic ones."}, "notes": ["Coordinates of k are in the reciprocal axes of the conventional cell."], "caution": "The crystal's structure or ground state is in some doubt; see the notes after the results.", "values": {"band_gap_eV": 2.51, "gap_type": "direct", "valence_top_at": "zone-boundary point k = (1, 0, 0)", "conduction_bottom_at": "zone-boundary point k = (1, 0, 0)", "least_direct_gap_eV": 2.51, "band_gap_with_spin_orbit_eV": 2.51}, "measured": ["Measured on SiSe2 (phase not stated): band gap 2.4 eV."], "structure": {"cell": {"a": 7.822, "c": 5.91}, "sites": [["Si", "4b", 0, 0.5, 0.25], ["Se", "8h", 0.1573, 0.6573, 0]], "relaxed_in": "r²SCAN+rVV10", "starting_structure": "a calculated one from the Materials Project"}, "ground_state": {"method": "r²SCAN+rVV10", "program": "dft", "energy_above_hull_meV_per_atom": 30, "band_gap_eV": 1.91, "magnetic_order": "none"}, "notes_on_the_results": {"notes": ["Spin–orbit coupling doesn't change the gap in r²SCAN on this structure, and so is taken not to change HSE06's.", "The remaining notes are on the crystal's structure and ground state.", "The crystal lies 30 meV per atom above another structure of this formula, one built by analogy with a form of SiS₂, in space group P2_1/c, whose strongest bonds, judged by their lengths, form layers."]}, "run_times": {"this_property": ["HSE06 single point with band energies (6 atoms, 45 k-points, bands at 4 k-points): 12 s on 16 vCPUs (AMD EPYC).", "r²SCAN single point, 2 runs (6 atoms): 5 s (45 k-points) and 7 s (256 k-points) on 4 vCPUs (AMD EPYC).", "r²SCAN single point with band energies, 3 runs (6 atoms, 45 k-points): from 5 s (bands at 25 k-points) to 10 s (bands at 60 k-points) on 4 vCPUs (AMD EPYC), summing to 22 s.", "r²SCAN+SOC single point with band energies (6 atoms, 45 k-points, with a search for the band edges over many further k-points): 9 s on 16 vCPUs (AMD EPYC).", "Together these used 7.9 vCPU-minutes.", "Of these, the runs added for a study of the band edges with spin–orbit coupling (methods run: r²SCAN, r²SCAN+SOC) used 4.7 vCPU-minutes.", "A calculation may also rest on runs that weren't added for it."]}}